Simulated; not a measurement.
{"formula": "C2F4", "space_group": "P2_1/c", "property": "orbital make-up of the electronic states", "method": {"name": "r²SCAN+rVV10, with Löwdin's projections of the states", "program": "our DFT code", "known_error": "In our tests on 61 crystals, our DFT code and VASP agreed within 0.05 eV on a centre and 1 point on a share nine times in ten, but another choice of orbitals often changes a share by 10 to 60% of itself, and typically moves a centre by 0.1 eV, or by 0.3 for an early metal's d and 0.7 for a metal's p."}, "notes": ["Our DFT code projects the states on free atoms' orbitals, made orthogonal by Löwdin's method, and our own script averages over energy, so counts and shares are approximate.", "A shell's centre is the mean energy of the middle 80% of its filled states, over all its element's atoms, and its marks are the means around their 10% and 90% points. Its count includes its share of the bonds, so a formally empty shell has one too.", "Energies are from the valence-band top, and states are counted down to −12 eV. A shell may have gaps between its marks, so its centre is a mean and needn't be a level. Weight in a distant band can pull a mark far out, and the centre too.", "The shares of the highest filled and the lowest empty state are means over any states that are degenerate with them. Those within 0.3 eV can differ, since a flatter band nearby can outweigh that state.", "The remaining notes are on the crystal's structure and ground state.", "In a crystal of molecules, the gap in r²SCAN+rVV10 was typically 35 to 45% narrower than by G₀W₀ in our tests."], "caution": "Some of these results are doubtful; see the notes after them.", "values": {"filled_shells": {"C 2p": {"electrons_per_atom": 1.8, "centre_eV": -6.14, "lower_mark_eV": -10.1, "upper_mark_eV": -0.2}, "F 2p": {"electrons_per_atom": 5.2, "centre_eV": -6.73, "lower_mark_eV": -10.3, "upper_mark_eV": -4.6}}, "shares_within_0.3_eV_of_the_valence_band_top_percent": {"C 2p": 59, "F 2p": 38, "the rest": 3}, "shares_within_0.3_eV_of_the_conduction_band_bottom_percent": {"C 2p": 31, "F 2p": 11, "the rest": 57}, "shares_of_the_highest_filled_state_percent": {"C 2p": 58, "F 2p": 39, "the rest": 3}, "shares_of_the_lowest_empty_state_percent": {"C 2p": 18, "F 2p": 8, "the rest": 74}}, "structure": {"cell": {"a": 4.345, "b": 5.9, "c": 6.163, "beta": 117.75}, "sites": [["C", "4e", 0.1196, 0.0299, 0.1107], ["F", "4e", 0.0987, 0.5178, 0.8121], ["F", "4e", 0.4017, 0.1445, 0.1523]], "relaxed_in": "r²SCAN+rVV10", "starting_structure": "a calculated one from the Materials Cloud three-dimensional crystals database, as copied in the data set Massive Atomic Diversity"}, "ground_state": {"method": "r²SCAN+rVV10", "program": "our DFT code", "energy_above_hull_meV_per_atom": 428, "magnetic_order": "none"}, "notes_on_the_results": {"notes": ["What a shell has below the lowest energy that is counted, as in the 2s bands of N, O and F, is left out, so its count can be short. That limit may run through a band here, so the marks and centres of C 2p and F 2p may depend on it.", "The rest of the states lies in shells that aren't named, such as most elements' outer s, or in no orbital, as between the atoms. At the conduction-band bottom it is so large that the named shells are a poor description.", "The remaining notes are on the crystal's structure and ground state.", "Another structure of this formula, one from the Materials Project in space group P-1, made of separate C₃F₆ molecules, lies 155 meV per atom below the crystal."]}, "run_times": {"this_property": ["Our DFT code, r²SCAN+rVV10 single point with density of states (12 atoms, 150 k-points, 1,300-point k-mesh for the density of states): 11 s on 16 vCPUs (AMD EPYC)."]}}